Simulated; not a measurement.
{"title": "SbH₃ forming from SbH₂ and a neighbouring SbH, on bare GaSb(110) (after 3 HBr)", "sort": "an anion's removal by a neighbour's proton", "process": "chemical etching, by neutral molecules or atoms in a vacuum, with no ions, light or solvent", "equation": "*SbH₂ + *SbH → *Sb + SbH₃(g)", "notation": "A star marks an atom that is bound to the rest of the solid, a dot a dangling bond, and (g) one molecule or atom in the gas.", "surface": "bare GaSb(110). The surface had already been through *Ga + *Sb + HBr(g) → *Ga–Br + *Sb–H. Then came *Ga + *SbH + HBr(g) → *Ga–Br + *SbH–H. Then came *Ga + *Sb + HBr(g) → *Ga–Br + *Sb–H. Each earlier step gave the lowest such product that a search found, whatever its barrier. Their halogens were then tried in other places nearby, which gave no form over 0.1 eV lower.", "series": [{"series": "An anion takes a neighbour's proton and leaves (the earlier steps: 3 × HBr)", "what_changes": "the surface and its site", "here": "bare GaSb(110); SbH₂"}], "method": {"slab": "The slab was cut from the bulk crystal, with 5 atomic layers and a bare, relaxed back. The lowest 2 are held. For this record DFT relaxed all but the 24 held atoms of the slab's 66 (Ga₃₀Sb₃₀H₃Br₃), in a periodic cell of 12.95 by 12.21 Å at 90° (1.58 nm²) that is 22.5 Å high. The cell's sides and the held atoms' places were set beforehand, with our DFT code, another plane-wave PAW code.", "dft": "Plane-wave PAW DFT in VASP 6.6.1, with a cutoff of 500 eV, a 2×2 mesh of k-points shifted from Γ by 0.5 and 0.5 of a step, Gaussian smearing of 0.01 eV and a dipole correction. Each gas is one molecule in a box, at the same cutoff. The PAW datasets are VASP's Br_GW, Ga_d, H_GW and Sb_GW, whose projectors are applied in real space on slabs. Structures were converged on r²SCAN+rVV10's own forces, to 0.045 eV/Å unless a doubt says otherwise, by our optimiser, in which a learned potential only chooses the next point. Each energy is then a single point from a fresh start, with its total moment held at a whole number. Where a closed shell on a slab had orbitals that polarise easily, or a narrow gap, a start with opposed moments was tried too, and a triplet if that won, if the gap was narrow or, in r²SCAN+rVV10, if one atom had filled and empty levels close together. A molecule with a small gap was tried at other total moments. Other methods began from r²SCAN+rVV10's moments, and on a slab kept an open shell's total. The lowest state is given, and that search can miss a lower one. The values in HSE06-D3(BJ), rev-vdW-DF2 and RPBE are such single points on r²SCAN+rVV10's structures, and not those methods' own minima or saddles. RPBE has no dispersion term, so can put a state that dispersion binds, as it does a large adsorbed molecule, far too high. Short launches in RPBE start each run, seed its spins, and print the charges of r²SCAN+rVV10's orbitals, which they then hold still. Their energies and forces, of which VASP can warn, aren't used. HSE06's exact exchange is on VASP's coarser grid (PRECFOCK = Fast), which by an estimate puts about 1% of such cases off by 0.02 to 0.05 eV, or over 10% of a small value.", "search": "Paths were searched with the potential PET-MAD (PET-MAD-S 1.6, learned from r²SCAN without spin), with D3(BJ) added. From 1 choice of reacting atoms it relaxed 95 poses with the bonds half made, tried to climb from 1 of them to saddles, and drove the bonds from 10 other starts, and found 11 paths, repeats included. 2 of the lowest paths were then tried in DFT. The record gives the lowest, preferring those without side reactions. Each saddle has a negative curvature in DFT, and was followed down on both sides. A lower path, or another reaction altogether, may exist. Beside those counts, a second search from 21 new starts, with another learned potential, offered DFT one further path. The path that is given came from it. The lowest product was also sought by a second search, from new starts.", "zero_point_terms": "They are harmonic, from the vibrations of 14 atoms at and around the reacting bonds, with all the others held. DFT's are from central differences of 0.03 Å, which soften the turning of an X–H, so that a free H₂'s or HF's reads up to about 200i cm⁻¹. "}, "known_errors": ["This sort of step hasn't been checked against measurements. Where 17 saddles from the same search were set against experiments, mostly for small molecules on silicon and metals, r²SCAN+rVV10's energy from the gas was off by 0.38 eV on average (70% of their mean size), and too low in 16. These checks, and any counts of repeated searches, are from calculations in our DFT code, another code. The quickest 26 of 28 steps that were searched afresh in both codes had the same sort of outcome, though in one a search found only a part of the path. Their r²SCAN+rVV10 barriers and other energies differed by a mean 0.018 eV (under 2%), and by at most 0.05 eV but for two reaction energies (0.13 and 0.28 eV), whose searches probably found different products. The other 2 weren't compared.", "In a random 44 steps with a whole barrier, a harder search from another seed moved that by a mean 0.04 eV (3%), and lowered no highest saddle by over 0.05 eV, but in two it found only a barrier 0.3 or 0.5 eV (5 or 48%) higher. Of eight with a partial or stray path, it lowered one by 1.05 eV (75% of those barriers' mean). Of 11 with no barrier, it gave a saddle in one. ", "Energies are electronic ones, extrapolated to no smearing, with no zero-point, thermal or entropy terms and no spin–orbit coupling. They hold for this slab and coverage, and the slab's size wasn't varied for this case.", "A surface that earlier steps prepared may not be in its lowest form. "], "doubts": ["Some of these results are doubtful; see the notes after them."], "reacting_bonds": {"mechanism_searched": "A proton moves from SbH to SbH₂, which leaves as SbH₃.", "site_and_mechanism": "directly", "bonds_to_form": ["Sb55–H66"], "bonds_to_break": ["Sb59–H66"], "bonds_free_to_break_or_stay": ["Sb55–Ga40", "Sb55–Ga49"]}, "outcome": "One saddle was found on the path. The step's largest rise is from the surface before the step to the products apart. No SbH₃ forms on this path, since its Sb passes an old proton on as it takes the new one, so the path only moves protons. Once what leaves is taken away, Br61 moves by 3.4 Å and bonds to Ga51. No path with both motions was calculated, and one may rise higher.", "values": [{"quantity": "barrier, on a path that forms no SbH₃", "definition": "The energy of the saddle less that of the surface before the step.", "eV": {"r²SCAN+rVV10": 1.47, "HSE06-D3(BJ)": 1.64, "rev-vdW-DF2": 1.21, "RPBE": 1.28}, "agreement": "The slab's 3 methods with dispersion span 0.43 eV, or 29% of r²SCAN+rVV10's value.", "zero_point_term_to_add_eV": {"r²SCAN+rVV10": -0.06}}, {"quantity": "reverse barrier, with further reactions", "definition": "The energy of the saddle less that of the path's end. It isn't that of the equation as written, since other bonds have changed too (in the path's end, Sb55–H64 parted).", "eV": {"r²SCAN+rVV10": 0.34, "HSE06-D3(BJ)": 0.4, "rev-vdW-DF2": 0.31, "RPBE": 0.45}, "agreement": "The slab's 3 methods with dispersion span 0.09 eV, or 26% of r²SCAN+rVV10's value.", "zero_point_term_to_add_eV": {"r²SCAN+rVV10": -0.08}}, {"quantity": "largest rise", "definition": "Each method's own largest rise from one state to a later one, between the reactants and the products, among the states that it calculated. In r²SCAN+rVV10 it's from the surface before the step to the products apart. In r²SCAN+rVV10 its surface after the step lies 1.02 eV above the lowest product found, so a better way to the gas may need up to that much less.", "eV": {"r²SCAN+rVV10": 1.85, "HSE06-D3(BJ)": 2.31, "rev-vdW-DF2": 1.41, "RPBE": 1.28}, "agreement": "The slab's 3 methods with dispersion span 0.90 eV, or 49% of r²SCAN+rVV10's value.", "zero_point_term_to_add_eV": {"r²SCAN+rVV10": -0.04}}, {"quantity": "reaction energy", "definition": "The energy of the products apart less that of the surface before the step. It's negative where the step releases energy. The surface after was relaxed from this path's end, and may not be in its lowest form.", "eV": {"r²SCAN+rVV10": 1.85, "HSE06-D3(BJ)": 2.31, "rev-vdW-DF2": 1.41, "RPBE": 0.67}, "agreement": "The slab's 3 methods with dispersion agree on the sign, and span 0.90 eV, or 49% of r²SCAN+rVV10's value. RPBE, without dispersion, has the same sign as r²SCAN+rVV10.", "zero_point_term_to_add_eV": {"r²SCAN+rVV10": -0.04}}, {"quantity": "reaction energy to the lowest product found", "definition": "The same equation's energy, to the lowest product of a separate search over sites and conformers, which a learned potential proposed and DFT relaxed. No path to that product was calculated. This case's series take this value. Its route or site: directly. In it Ga40 is bonded to Br65, Sb46, Sb44 and Sb34; Ga49 is bonded to Br63, Sb59, Sb43 and Br65; Sb59 is bonded to Ga49, Ga53 and Ga38. The lowest product also has Ga40–Br65, Ga49–Br63, Ga49–Br65, Ga51–Br61 and Ga51–Br65 formed, and Ga49–Br61, Ga51–Br63 and Ga53–Br65 parted, which its energy includes.", "eV": {"r²SCAN+rVV10": 0.83, "HSE06-D3(BJ)": 1.21, "rev-vdW-DF2": 0.6, "RPBE": -0.12}, "agreement": "The slab's 3 methods with dispersion agree on the sign, and span 0.61 eV, or 73% of r²SCAN+rVV10's value. RPBE, without dispersion, has the opposite sign to r²SCAN+rVV10."}, {"quantity": "reaction energy before anything leaves, with further reactions", "definition": "The energy of the path's end less that of the surface before the step. It isn't that of the equation as written, since other bonds have changed too (in the path's end, Sb55–H64 parted).", "eV": {"r²SCAN+rVV10": 1.13, "HSE06-D3(BJ)": 1.23, "rev-vdW-DF2": 0.9, "RPBE": 0.83}, "agreement": "The slab's 3 methods with dispersion agree on the sign, and span 0.33 eV, or 29% of r²SCAN+rVV10's value. RPBE, without dispersion, has the same sign as r²SCAN+rVV10.", "zero_point_term_to_add_eV": {"r²SCAN+rVV10": 0.02}}, {"quantity": "desorption energy of what leaves, with further reactions", "definition": "The energy of the products apart less that of the path's end. It includes the surface's relaxation afterwards, and no barrier to it was searched for. In r²SCAN+rVV10 its surface after the step lies 1.02 eV above the lowest product found, so a better way to the gas may need up to that much less. It isn't that of the equation as written, since other bonds have changed too (in the path's end, Sb55–H64 parted).", "eV": {"r²SCAN+rVV10": 0.71, "HSE06-D3(BJ)": 1.07, "rev-vdW-DF2": 0.51, "RPBE": -0.16}, "agreement": "The slab's 3 methods with dispersion agree on the sign, and span 0.56 eV, or 79% of r²SCAN+rVV10's value. RPBE, without dispersion, has the opposite sign to r²SCAN+rVV10.", "zero_point_term_to_add_eV": {"r²SCAN+rVV10": -0.06}}], "states": {"about": "All of these are r²SCAN+rVV10's, unless a key names another method. An atom's number is its place in the cell, and a bonded neighbour is any atom within about 1.3 times the sum of the covalent radii, which at a saddle can be a mere contact. Energies count from the surface before the step, with any arriving gas far away. An imaginary wavenumber is from DFT's curvature along a direction that the optimiser's model gave, so its size is roughly a lower limit. Stiff vibrations are the harmonic ones above 1300 cm⁻¹, of the atoms around the reacting bonds alone. A slab's gap and edges are those of the whole thin slab at its k-points, surface states and underside included, so they aren't the material's own. Those points omit Γ, so they can overstate even the slab's gap, and serve only to compare states. Where a molecule has no bound empty level, its LUMO is a state of its box. The dipole is the whole cell's, and is positive where its positive end is on top. Bader's charges are from VASP's smooth valence density, in basins that critic2 found, and in tests lay up to 0.23 e from those of our DFT code (about 6% of Si's, and 10% of H's). ", "in_order": [{"state": "the surface before the step", "is": "a minimum", "energy_eV": 0.0, "lengths_Å": {"Sb55–H66": 4.28, "Sb59–H66": 1.71, "Sb55–Ga40": 2.66, "Sb55–Ga49": 2.67}, "stiff_vibrations_per_cm": [1746, 1951, 1962], "bonded_neighbours_Å": {"Ga40": "Sb46 2.62, Sb44 2.63, Sb34 2.64, Sb55 2.66", "Ga49": "Br61 2.31, Sb43 2.62, Sb59 2.63, Sb55 2.67", "Sb55": "H62 1.71, H64 1.74, Ga40 2.66, Ga49 2.67", "Sb59": "H66 1.71, Ga49 2.63, Ga38 2.65, Ga53 2.67", "H66": "Sb59 1.71"}, "bader_charges_e": {"Ga40": 0.33, "Ga49": 0.65, "Sb55": 0.44, "Sb59": 0.04, "H66": -0.24}, "gap_eV": {"r²SCAN+rVV10": 1.31, "HSE06-D3(BJ)": 1.64}, "band_edges_from_the_vacuum_eV": {"r²SCAN+rVV10": {"highest_filled": -5.57, "lowest_empty": -4.26}, "HSE06-D3(BJ)": {"highest_filled": -5.73, "lowest_empty": -4.09}}, "dipole_e_Å": -0.43}, {"state": "the path's start", "is": "a minimum", "energy_eV": 0.0, "lengths_Å": {"Sb55–H66": 4.27, "Sb59–H66": 1.71, "Sb55–Ga40": 2.67, "Sb55–Ga49": 2.68}}, {"state": "the saddle", "is": "a saddle", "energy_eV": 1.47, "lengths_Å": {"Sb55–H66": 1.88, "Sb59–H66": 2.43, "Sb55–Ga40": 2.75, "Sb55–Ga49": 2.64}, "angles_deg": {"Sb59–H66–Sb55": 113, "Ga40–Sb55–H66": 100, "Ga49–Sb55–H66": 83}, "imaginary_wavenumber_per_cm": 368, "stiff_vibrations_per_cm": [1648, 1977], "bonded_neighbours_Å": {"Ga40": "Sb44 2.61, Sb46 2.64, Sb34 2.68, Sb55 2.75", "Ga49": "Br61 2.31, Sb43 2.58, Sb55 2.64, Sb59 2.66", "Sb55": "H62 1.70, H66 1.88, H64 2.04, Ga49 2.64, Ga40 2.75", "Sb59": "Ga38 2.66, Ga49 2.66, Ga53 2.69", "H66": "Sb55 1.88"}, "bader_charges_e": {"Ga40": 0.35, "Ga49": 0.65, "Sb55": 0.53, "Sb59": -0.1, "H66": -0.34}, "gap_eV": {"r²SCAN+rVV10": 0.47, "HSE06-D3(BJ)": 0.71}, "dipole_e_Å": -0.52}, {"state": "the path's end", "is": "a minimum", "energy_eV": 1.13, "lengths_Å": {"Sb55–H66": 1.74, "Sb59–H66": 3.97, "Sb55–Ga40": 2.72, "Sb55–Ga49": 2.68}, "stiff_vibrations_per_cm": [1716, 1862, 1984], "bonded_neighbours_Å": {"Ga40": "Sb44 2.63, Sb46 2.65, Sb34 2.67, Sb55 2.72", "Ga49": "Br61 2.31, Sb43 2.63, Sb55 2.68, Sb59 2.69", "Sb55": "H62 1.70, H66 1.74, Ga49 2.68, Ga40 2.72", "Sb59": "Ga53 2.63, Ga49 2.69, Ga38 2.74, Sb47 2.97", "H66": "Sb55 1.74"}, "bader_charges_e": {"Ga40": 0.35, "Ga49": 0.66, "Sb55": 0.54, "Sb59": -0.22, "H66": -0.32}, "gap_eV": {"r²SCAN+rVV10": 0.95, "HSE06-D3(BJ)": 1.26}, "dipole_e_Å": -0.46, "other_bonds_since_the_reactants": "Sb47–Sb59 formed, and Sb47–Ga53 and Sb55–H64 parted"}, {"state": "the surface after the step", "is": "a minimum", "bonded_neighbours_Å": {"Ga40": "Ga49 2.45, Sb46 2.63, Sb44 2.63, Sb34 2.65", "Ga49": "Br61 2.42, Ga40 2.45, Sb59 2.66", "Sb59": "Ga49 2.66, Ga38 2.74, Sb43 2.96"}, "bader_charges_e": {"Ga40": 0.25, "Ga49": 0.46, "Sb59": -0.15}, "gap_eV": {"r²SCAN+rVV10": 1.04, "HSE06-D3(BJ)": 1.38}, "band_edges_from_the_vacuum_eV": {"r²SCAN+rVV10": {"highest_filled": -5.48, "lowest_empty": -4.44}, "HSE06-D3(BJ)": {"highest_filled": -5.63, "lowest_empty": -4.25}}, "dipole_e_Å": -0.34, "other_bonds_since_the_reactants": "Ga40–Ga49, Sb43–Sb59 and Ga51–Br61 formed, and Sb43–Ga49 and Ga53–Sb59 parted"}, {"state": "the leaving gas", "is": "a molecule of SbH₃", "lengths_Å": {"Sb55–H66": 1.72}, "stiff_vibrations_per_cm": [1963, 1963, 1964], "bonded_neighbours_Å": {"Sb55": "H62 1.72, H66 1.72, H64 1.72", "H66": "Sb55 1.72"}, "bader_charges_e": {"Sb55": 0.87, "H66": -0.29}, "homo_lumo_gap_eV": {"r²SCAN+rVV10": 6.02, "HSE06-D3(BJ)": 6.42}}]}, "structures": {"about": "Positions in Å of the reacting groups and the atoms that hold them, with the vacuum along +z. The minima and saddles are r²SCAN+rVV10's. The slab is periodic in its plane, so two bonded atoms may be printed a cell apart.", "the path's start": "Sb34 6.48 4.54 10.55; Ga38 2.14 6.10 12.68; Ga40 6.48 6.23 12.57; Sb43 4.31 1.43 12.76; Sb44 4.28 7.65 12.71; Sb46 8.71 7.60 12.76; Sb47 -0.02 1.51 12.79; Ga49 4.18 2.89 14.93; Ga51 9.24 2.83 14.94; Ga53 -0.18 3.08 14.93; Sb55 6.13 4.72 14.74; Sb59 2.09 4.48 14.77; Br61 4.37 1.76 16.94; H62 6.09 5.74 16.11; H64 7.69 4.05 15.12; H66 2.18 5.50 16.15", "the saddle": "Sb34 6.47 4.56 10.62; Ga38 2.08 6.04 12.65; Ga40 6.34 6.24 12.70; Sb43 4.41 1.31 12.66; Sb44 4.16 7.68 12.68; Sb46 8.62 7.57 12.80; Sb47 0.13 1.69 12.89; Ga49 4.16 2.64 14.86; Ga51 8.79 3.08 14.90; Ga53 -0.38 3.23 15.17; Sb55 5.60 4.85 14.95; Sb59 2.05 4.24 14.61; Br61 4.17 1.55 16.90; H62 6.21 5.24 16.49; H64 7.41 3.95 14.67; H66 3.93 5.63 15.29", "the path's end": "Sb34 6.47 4.56 10.63; Ga38 1.95 5.95 12.66; Ga40 6.32 6.20 12.73; Sb43 4.44 1.42 12.76; Sb44 4.09 7.60 12.70; Sb46 8.56 7.61 12.77; Sb47 0.24 1.67 12.80; Ga49 3.95 2.84 14.92; Ga51 8.52 2.96 14.89; Ga53 -0.74 3.50 15.67; Sb55 5.48 5.04 15.04; Sb59 1.52 3.84 14.36; Br61 4.13 1.72 16.93; H62 6.42 5.03 16.47; H64 7.02 3.44 14.65; H66 4.39 6.28 15.58"}, "notes_on_the_results": {"doubts": ["By the path's end, Sb55–H64 parted too. The equation doesn't show that, and the energies include it."]}, "run_times": ["search for the lowest product with the learned potential PET-MAD and D3(BJ), 4 runs (62 to 66 atoms): 91 to 180 s each on 16 vCPUs (AMD EPYC).", "r²SCAN+rVV10 relaxation in VASP, with the learned potential PET-MAD choosing the steps, 12 runs (60 to 66 atoms): 534 to 4,268 s each on 32 vCPUs (AMD EPYC, Intel Xeon).", "r²SCAN+rVV10 single point in VASP, after a rough start in RPBE, 16 runs (60 to 66 atoms): 1,054 to 5,318 s each on 32 vCPUs (AMD EPYC, Intel Xeon).", "r²SCAN+rVV10 relaxation of a molecule in VASP, with the learned potential PET-MAD choosing the steps, 3 runs (2 to 4 atoms): 61 to 347 s each on 8 vCPUs (AMD EPYC, Intel Xeon).", "r²SCAN+rVV10 single point of a molecule in VASP, after a rough start in RPBE, 3 runs (2 to 4 atoms): 95 to 107 s each on 8 vCPUs (AMD EPYC).", "relaxations with the learned potential PET-MAD and D3(BJ), 3 runs (62 to 66 atoms): 67 to 252 s each on 8 vCPUs (AMD EPYC).", "search for the step's paths with the learned potential PET-MAD and D3(BJ) (66 atoms): 497 s on 16 vCPUs (AMD EPYC).", "starts for a second search with the learned potential PET-MAD and D3(BJ) (66 atoms): 143 s on 8 vCPUs (AMD EPYC).", "searches for saddles and their ends with a learned potential, and not DFT (66 atoms): 8 s on one shared H100.", "single points on a second search's paths with the learned potential PET-MAD and D3(BJ) (66 atoms): 42 s on 4 vCPUs (AMD EPYC).", "r²SCAN+rVV10 search for saddles and their ends in VASP, with the learned potential PET-MAD choosing the steps (66 atoms): 11,239 s on 32 vCPUs (AMD EPYC).", "first guesses at the step's saddles with the learned potential PET-MAD and D3(BJ) (66 atoms): 168 s on 16 vCPUs (AMD EPYC).", "relaxations with a learned potential, and not DFT (62 atoms): 5 s on one shared H100.", "checks of the proposed structures with the learned potential PET-MAD and D3(BJ) (66 atoms): 32 s on 8 vCPUs (AMD EPYC).", "rev-vdW-DF2 single point in VASP, after a rough start in RPBE, 5 runs (62 to 66 atoms): 788 to 1,136 s each on 32 vCPUs (AMD EPYC, Intel Xeon).", "RPBE single point in VASP, after a rough start in RPBE, 5 runs (62 to 66 atoms): 463 to 809 s each on 32 vCPUs (AMD EPYC).", "HSE06-D3(BJ) single point in VASP, after a rough start in RPBE, 5 runs (62 to 66 atoms): 8,950 to 10,650 s each on 32 vCPUs (AMD EPYC, Intel Xeon).", "rev-vdW-DF2 single point of a molecule in VASP, after a rough start in RPBE (4 atoms): 76 s on 8 vCPUs (AMD EPYC).", "RPBE single point of a molecule in VASP, after a rough start in RPBE (4 atoms): 56 s on 8 vCPUs (AMD EPYC).", "HSE06-D3(BJ) single point of a molecule in VASP, after a rough start in RPBE (4 atoms): 69 s on 8 vCPUs (AMD EPYC).", "r²SCAN+rVV10 force constants by finite differences in VASP, 4 runs (62 to 66 atoms): 11,810 to 16,989 s each on 32 vCPUs (AMD EPYC).", "r²SCAN+rVV10 force constants by finite differences in VASP (4 atoms): 839 s on 8 vCPUs (AMD EPYC)."]}